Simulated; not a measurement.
{"material": "rutile TiO₂ with 1 In for Ti and 1 interstitial Li in 8 formula units, in the lowest arrangement found, stress-free", "wanted": "its permittivity, soft modes and gap, as a capacitor's dielectric", "series": ["rutile TiO₂ with 1 M for Ti and 1 interstitial Li in 8 formula units, in the lowest arrangement found, stress-free: M changes", "rutile TiO₂ with 1 In for Ti in 8 formula units, made neutral, in the lowest arrangement found, stress-free: what makes it neutral changes", "rutile TiO₂ with n times 1 In for Ti and 1 interstitial Li, in the lowest arrangement found, stress-free: the share changes"], "method": "Plane-wave PAW DFT in VASP 6.6.1 (a patched build, r10), at 0 K and without spin, in a neutral periodic cell, Ti₇InLiO₁₆. It has a cutoff of 600 eV, mostly the GW potentials, a correction for Pulay stress, and 16 k-points, moved a quarter of a step off Γ. The learned potential PET-MAD relaxed all 3 distinct arrangements of the added and missing atoms. It then searched for distortions from 40 shaken starts, and PBEsol relaxed its lowest 2 minima and went on from the lowest. As the cell repeats, its added In and Li atoms form endless rows of sites under 4.7 Å apart. Each functional relaxed the atoms and the lattice itself, and went on downhill wherever a vibration at Γ was unstable, alone or with a strain, whose stiffness was taken from the learned potential. So only distortions with this cell's period were tried. Force constants are by central differences: along all 72 directions in PBEsol, and along the soft and polar ones (10 in r²SCAN+rVV10 and 18 in the LDA) in the others, with PBEsol's between the rest. Optical permittivities and Born charges are by perturbation theory, which VASP doesn't have for meta-GGAs. So each permittivity that is labelled r²SCAN+rVV10 has that functional's structure and forces, but PBEsol's optical part and Born charges on that structure. For fields of 1 MV/cm, the atoms are relaxed at fixed strain under the field's forces on their zero-field Born charges, with the symmetry that the field leaves. Gaps are on a finer mesh through Γ. A hybrid's is for the r²SCAN+rVV10 structure, as PBEsol's gap there plus the hybrid's change from it on a coarse mesh. The dielectric-dependent hybrid is PBE0 with its share of exact exchange set to 1 over PBEsol's mean optical permittivity there.", "definitions": "Permittivities are relative and at fixed strain, for one domain with classical ions at 0 K, and have no part from moving walls, hopping defects or carriers. a, b and c are the conventional axes of the ideal rutile structure, as this cell deforms them. Where it shears them, values along a, b and c are along the three perpendicular directions that lie nearest to them. A mean is a third of the trace. A numerical range is for every force constant being 0.1 eV/Å² stiffer or softer, and a permittivity is given as over a value where a direction that carries a dipole is too flat to resolve. The permittivity between two fields is the change in electric displacement over the change in field, each applied to the relaxed cell. An axis's soft mode is the lowest transverse vibration that gives at least a tenth of the ions' permittivity along it, or else the one that gives most. Where several give about a tenth, a slight change in the forces can change which that is. A negative frequency is an imaginary one. A polar distortion is one that allows a polarisation which the ions on their ideal sites wouldn't, and may be only a dopant's off-centring. Shifts are from the nearest ideal sites, less the anions' mean shift. Their polarisation has no part from the electrons, and includes that of the atoms that move around a dopant or vacancy, which isn't ferroelectricity. Space groups hold within 0.012 Å, and coordinations are Hoppe's effective ones. A cell's framework is the bonds of the cations on Ti's sites, up to 1.3 times each one's mean length. The cell counts as its phase while it keeps most of the ideal framework's bonds, gains few others, and keeps roughly its shape, so it may be tilted, distorted, or rebuilt around a dopant.", "known_errors": ["Against measurements, where the first method is judged by marks that were set beforehand. In these checks alone, a cell with any polar distortion counts as having a 1/ε of 0, since none of the measured crystals is ferroelectric.", "1/ε of rutile, anatase, SnO₂ and GeO₂ at room temperature, in r²SCAN+rVV10, PBEsol and the LDA: 7 values are off by a mean 27%, 31% and 21%, or with signs −23%, −31% and −19% (mark 20%). That misses.", "1/ε of rutile, titanates and BaZrO₃ under 50 K, in r²SCAN+rVV10, PBEsol and the LDA: 6 values are off by a mean 32%, 49% and 31%, or with signs −27%, −49% and −2.7% (mark 20%). That misses.", "1/ε between undoped oxides or their axes, in r²SCAN+rVV10, PBEsol and the LDA: 20 changes are off by 23%, 24% and 26% of their mean size (mark 50%); the sign is right in 20, 20 and 20 of 20 (mark 80%). That passes. Scored again afterwards, with each polar cell's own permittivity: 20 changes are off by 24%, 26% and 26% of their mean size; the sign is right in 20, 19 and 20 of 20.", "1/ε with doping or alloying, in rutile, perovskites and MgO, where Al in rutile has only a sign, in r²SCAN+rVV10, PBEsol and the LDA: 7 changes are off by 132%, 122% and 136% of their mean size (mark 50%); the sign is right in 8, 5 and 7 of 10 (mark 80%). That misses. Scored again afterwards, with each polar cell's own permittivity: 7 changes are off by 62%, 72% and 63% of their mean size; the sign is right in 8, 6 and 7 of 10.", "SrTiO₃'s permittivity between ±1 MV/cm at room temperature, from a fit that is probably extrapolated, and which of two directions in rutile a field lowers more, in r²SCAN+rVV10, PBEsol and the LDA: 1 value is off by 39%, 54% and 17%, or with signs 39%, 54% and 17% (mark 30%); the sign is right in 1, 1 and 1 of 1 (mark 100%). That misses.", "Undoped oxides' soft modes at room temperature, in r²SCAN+rVV10, PBEsol and the LDA: 11 values are off by a mean 17%, 27% and 15%, or with signs −14%, −27% and −9% (mark 15%). That misses.", "Undoped oxides' lattice constants at room temperature, in r²SCAN+rVV10, PBEsol and the LDA: 12 values are off by a mean 0.2%, 0.3% and 1.2%, or with signs −0.2%, −0.3% and −1.2% (mark 0.5%). That passes.", "Undoped oxides' optical permittivity, which for the first method is PBEsol's on its structure, in r²SCAN+rVV10, PBEsol and the LDA: 7 values are off by a mean 15%, 16% and 15%, or with signs 15%, 16% and 15% (mark 10%). That misses.", "Undoped oxides' gaps, mostly optical ones, in HSE06, the dielectric-dependent hybrid, r²SCAN+rVV10, PBEsol and the LDA: 18 values are off by a mean 8%, 6%, 29%, 42% and 40%, or with signs −2.6%, 3.0%, −29%, −42% and −40% (mark 10%); 11 changes are off by 38%, 20%, 38%, 48% and 43% of their mean size (mark 50%); the sign is right in 10, 11, 10, 9 and 10 of 11 (mark 80%). That passes.", "Undoped rutile TiO₂ is much too soft here. Its permittivity in r²SCAN+rVV10 is about 270 along a and 440 along c, against a measured 90 and 167 at room temperature, and 115 and 251 at 4 K (Samara and Peercy). So it probably turns polar too readily with strain or dopants. In PBEsol even the stress-free crystal distorts, by its vibration at (½, ½, ¼), which the real one doesn't.", "A ferroelectric cell's permittivity is that of one frozen domain. So a dopant or strain that makes it more polar can lower it here, and yet raise it at room temperature, by bringing the Curie point nearer. No such permittivity has a check against measurements.", "A finer k-mesh moved a soft mode's force constant by up to 0.1 eV/Å² in rutile, anatase and SrTiO₃, which is about 3% of a permittivity of 100, and 30% of one of 1,000. Equivalent axes can differ by as much. Four cases were repeated whole on finer meshes, which moved their gaps by under 1%.", "In the first 63 repeats in Quantum ESPRESSO, with other potentials, PBEsol's 1/ε differed by a median 3%. Soft crystals differed more: KTaO₃'s permittivity was about 330 here and 2,500 there, and BaO's 109 and 75.", "A doped cell is one arrangement, and not an average over them. So the arrangement, and the cell's shape, can decide the sign of a change, and of a trend with the share.", "The learned potential slightly favours polar forms. Of the first 135 cells that were searched again from another seed, two ended lower, by 1 and 4 meV per formula unit. "], "doubts": ["Some of these results are doubtful; see the notes after them."], "static_permittivity_along_a_b_c": {"r²SCAN+rVV10": [81.0, 102, 98.9], "PBEsol": [67.4, 83.3, 90.2], "LDA": [102, 193, 122]}, "mean_static_permittivity": {"r²SCAN+rVV10": 94.1, "PBEsol": 80.3, "LDA": 139}, "principal_static_permittivities": {"r²SCAN+rVV10": [46.9, 97.4, 138], "PBEsol": [31.3, 89.1, 121], "LDA": [81.8, 110, 225]}, "optical_permittivity_along_a_b_c": {"PBEsol on the r²SCAN+rVV10 structure": [6.17, 6.42, 7.45], "PBEsol": [6.0, 6.23, 7.31], "LDA": [6.33, 6.58, 7.58]}, "along c (the most polarisable axis in PBEsol)": {"static_permittivity's_numerical_range": {"r²SCAN+rVV10": [95.0, 103], "PBEsol": [87.0, 93.9], "LDA": [113, 136]}, "permittivity_between_fields_of_±1_MV_per_cm": {"r²SCAN+rVV10": 101, "PBEsol": 91.3, "LDA": 127}, "polarisation_gained_in_each_field_uC_per_cm2": {"r²SCAN+rVV10": [7.88, 9.84], "PBEsol": [7.4, 8.59], "LDA": [8.98, 13.37]}, "energy_stored_in_each_field_J_per_cm3": {"r²SCAN+rVV10": [3.81, 5.11], "PBEsol": [3.61, 4.41], "LDA": [4.29, 4.37]}}, "soft_mode_along_a_b_c_per_cm": {"r²SCAN+rVV10": [57, 57, 113], "PBEsol": [62, 62, 112], "LDA": [57, 47, 47]}, "its_share_of_the_ions'_permittivity": {"r²SCAN+rVV10": [0.3, 0.2, 0.24], "PBEsol": [0.19, 0.16, 0.25], "LDA": [0.37, 0.63, 0.22]}, "the_cell's_lowest_and_highest_optical_vibration_per_cm": {"PBEsol": [62, 794]}, "gap_eV": {"r²SCAN+rVV10": 2.59, "PBEsol": 2.26, "LDA": 2.14, "HSE06": 3.8, "dielectric-dependent hybrid": 3.59}, "dielectric-dependent_hybrid's_share_of_exact_exchange": 0.15, "space_group": {"r²SCAN+rVV10": "P1, with a polar distortion", "PBEsol": "P1, with a polar distortion", "LDA": "P1, with a polar distortion"}, "a_b_c_A": {"r²SCAN+rVV10": [4.623, 4.762, 2.973], "PBEsol": [4.652, 4.79, 2.961], "LDA": [4.576, 4.715, 2.943]}, "angles_deg": {"r²SCAN+rVV10": [89.9, 90.2, 88.6], "PBEsol": [89.9, 90.2, 87.9], "LDA": [89.9, 90.3, 89.1]}, "volume_per_formula_unit_A3": {"r²SCAN+rVV10": 32.71, "PBEsol": 32.97, "LDA": 31.75}, "mean_polar_shift_of_Ti_along_a_b_c_A": {"r²SCAN+rVV10": [-0.019, -0.034, 0.013], "PBEsol": [-0.026, -0.045, 0.017], "LDA": [-0.008, -0.018, 0.006]}, "polarisation_of_the_ions'_shifts_by_formal_charges_uC_per_cm2": {"r²SCAN+rVV10": 7.0, "PBEsol": 9.2, "LDA": 3.5}, "what_explains_them_in_r²SCAN+rVV10": {"by_element": {"Ti": {"mean_bond_A": 1.942, "shortest_bond_A": 1.803, "coordination": 5.5, "largest_shift_A": 0.3, "mean_PBEsol_born_charge_along_a_b_c_e": [5.38, 5.8, 6.95]}, "In": {"mean_bond_A": 2.136, "shortest_bond_A": 2.113, "coordination": 6.0, "largest_shift_A": 0.01, "mean_PBEsol_born_charge_along_a_b_c_e": [3.75, 3.72, 4.11]}, "O": {"largest_shift_A": 0.27, "mean_PBEsol_born_charge_along_a_b_c_e": [-2.65, -2.84, -3.35]}, "Li": {"mean_bond_A": 1.935, "shortest_bond_A": 1.825, "coordination": 5.0, "largest_shift_A": 0.05, "mean_PBEsol_born_charge_along_a_b_c_e": [0.94, 1.13, 0.89]}}, "framework's_bonds": {"ideal": 48, "lost": 0, "new": 0}, "valence_edge": {"over_the_mean_potential_at_the_oxygen_cores_eV": 122.52, "elements'_shares": {"O": 0.98}}, "conduction_edge": {"over_the_mean_potential_at_the_oxygen_cores_eV": 125.11, "elements'_shares": {"Ti": 0.94, "O": 0.05}}}, "changes": {"from": "rutile TiO₂, stress-free", "1000 over the mean static permittivity": {"r²SCAN+rVV10": 7.5, "PBEsol": 10.4, "LDA": 3.1, "methods_agree_on_the_sign": "yes"}, "the permittivity between fields of ±1 MV/cm along the most polarisable axis": {"r²SCAN+rVV10": -203.0, "PBEsol": -323.7, "LDA": -145.0, "methods_agree_on_the_sign": "yes"}, "the gap, in eV": {"r²SCAN+rVV10": 0.38, "PBEsol": 0.39, "LDA": 0.3, "HSE06": 0.4, "dielectric-dependent hybrid": 0.59, "methods_agree_on_the_sign": "yes"}}, "r²SCAN+rVV10_structure": {"cell_A": [[4.68, 4.82, -0.007], [4.565, -4.703, -0.012], [-4.611, -0.062, -5.936]], "fractional_positions": {"Ti": "0.3769 0.8728 0.7469; 0.1041 0.6225 0.2480; 0.8612 0.3715 0.7408; 0.6441 0.1308 0.2528; 0.0384 0.0137 0.9964; 0.7304 0.7547 0.5008; 0.4623 0.4878 0.0054", "In": "0.2534 0.2486 0.5006", "O": "0.3723 0.1795 0.7745; 0.4157 0.5980 0.7859; 0.0638 0.7362 0.5026; 0.4459 0.7655 0.5009; 0.1324 0.3200 0.2276; 0.0862 0.9013 0.2142; 0.1914 0.5078 0.9965; 0.8896 0.0658 0.7429; 0.8565 0.6826 0.7529; 0.5683 0.2334 0.5007; 0.9378 0.2668 0.5012; 0.6139 0.4350 0.2597; 0.3114 0.9913 0.0047; 0.6946 0.0232 0.0064; 0.6440 0.8170 0.2489; 0.8080 0.4771 0.9954", "Li": "0.7476 0.7470 0.9931"}}, "notes_on_the_results": {"doubts": ["The functionals differ more than twofold on the polarisation of its ions' shifts, so their static permittivities are for different states.", "In the LDA a field of 1 MV/cm seems to switch the cell to another polarisation or form, which may even lie slightly lower, so the permittivity between the fields includes that jump, and may not be reversible.", "In r²SCAN+rVV10, PBEsol and the LDA the cell is polar, so its permittivity may be a frozen ferroelectric's, and far from that at room temperature."]}, "run_times": ["a search with the learned potential PET-MAD, 2 runs (25 atoms): 102 to 149 s each on 16 vCPUs (Intel Xeon).", "PBEsol relaxation in VASP, 7 runs (25 atoms): 171 to 546 s each on 16 vCPUs (AMD EPYC, Intel Xeon).", "PBEsol forces on displaced atoms in VASP, 16 runs (25 atoms): 811 to 1,479 s each on 16 vCPUs (AMD EPYC, Intel Xeon).", "r²SCAN+rVV10 relaxation in VASP, 3 runs (25 atoms): 969 to 1,353 s each on 16 vCPUs (AMD EPYC, Intel Xeon).", "PBEsol permittivity and Born charges by perturbation theory in VASP, 3 runs (25 atoms): 1,403 to 2,153 s each on 16 vCPUs (AMD EPYC, Intel Xeon).", "r²SCAN+rVV10 forces on displaced atoms in VASP, 9 runs (25 atoms): 821 to 1,312 s each on 16 vCPUs (AMD EPYC, Intel Xeon).", "r²SCAN+rVV10 relaxation under constant forces in VASP, 3 runs (25 atoms): 1,133 to 2,119 s each on 16 vCPUs (AMD EPYC).", "r²SCAN+rVV10 levels on a fine mesh in VASP (25 atoms): 525 s on 16 vCPUs (AMD EPYC).", "PBEsol relaxation under constant forces in VASP, 2 runs (25 atoms): 444 to 485 s each on 16 vCPUs (AMD EPYC).", "PBEsol levels on a fine mesh in VASP, 3 runs (25 atoms): 238 to 386 s each on 16 vCPUs (AMD EPYC, Intel Xeon).", "LDA relaxation in VASP, 2 runs (25 atoms): 249 to 680 s each on 16 vCPUs (AMD EPYC).", "LDA forces on displaced atoms in VASP, 7 runs (25 atoms): 207 to 874 s each on 16 vCPUs (AMD EPYC, Intel Xeon).", "LDA permittivity and Born charges by perturbation theory in VASP (25 atoms): 1,630 s on 16 vCPUs (AMD EPYC).", "LDA relaxation under constant forces in VASP, 2 runs (25 atoms): 506 to 865 s each on 16 vCPUs (AMD EPYC).", "LDA levels on a fine mesh in VASP (25 atoms): 268 s on 16 vCPUs (AMD EPYC).", "HSE06 single point in VASP, 2 runs (25 atoms): 826 to 846 s each on 32 vCPUs (AMD EPYC).", "dielectric-dependent hybrid single point in VASP (25 atoms): 583 s on 32 vCPUs (Intel Xeon)."]}